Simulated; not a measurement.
{"formula": "SrDy2S4", "space_group": "Pnma", "property": "elastic stiffness", "method": {"name": "r²SCAN, from the stresses under strains of about 1% with the atoms relaxed, at 0 K", "program": "our DFT code", "known_error": "In our tests of r²SCAN on semiconductors and insulators without moments, the bulk modulus was typically 6% from the measured one (167 crystals), and the shear modulus 4%, mostly too high (57)."}, "notes": ["The constants are the independent ones, in Voigt's notation, with x along a and y in the plane of a and b.", "The first three moduli are a polycrystal's, as Hill's means of Reuss's and Voigt's bounds, and they give the sound speeds and the Debye temperature. The hydrostatic bulk modulus is a single crystal's, in the limit of zero pressure. The minimum conductivity is Cahill's estimate of what vibrations alone would carry in the same solid fully disordered, at high temperature, and isn't the crystal's.", "An elastically stable crystal can still have unstable vibrations.", "With 4f held in the core, any softening from those electrons' order or their response to a strain is left out. In our tests on 19 such crystals of trivalent lanthanides, eight of them elements, the bulk modulus was typically 4% from the measured one.", "The remaining notes are on the crystal's structure and ground state.", "Dy is calculated as trivalent, with its 4f electrons held in the core, so their moment and levels are left out. Its PAW file is pslibrary's, regenerated with an added f projector that was set by agreement with VASP.", "The gap in r²SCAN is usually too narrow, but the 4f levels that are left out, above all Pr's and Tb's, can really lie inside a wide gap, and make the real one narrower still."], "structure": {"cell": {"a": 12.018, "b": 3.986, "c": 14.331}, "sites": [["Sr", "4c", 0.2421, 0.25, 0.1619], ["Dy", "4c", 0.0674, 0.25, 0.3897], ["Dy", "4c", 0.0813, 0.25, 0.8992], ["S", "4c", 0.0859, 0.25, 0.5783], ["S", "4c", 0.2929, 0.25, 0.8259], ["S", "4c", 0.3704, 0.25, 0.5272], ["S", "4c", 0.4767, 0.25, 0.284]], "relaxed_in": "r²SCAN", "starting_structure": "a calculated one from the Materials Project"}, "values": {"bulk_modulus_GPa": 64.1, "shear_modulus_GPa": 34.7, "young_modulus_GPa": 88.1, "poisson_ratio": 0.27, "elastically_stable": true, "elastic_constants_GPa": {"C11": 89.2, "C12": 36.6, "C13": 38.2, "C22": 134, "C23": 46.1, "C33": 124, "C44": 42.4, "C55": 26.8, "C66": 32.0}, "density_g_per_cm3": 5.23, "hydrostatic_bulk_modulus_GPa": 62.8, "bulk_modulus_bounds_GPa": [62.8, 65.4], "shear_modulus_bounds_GPa": [34.0, 35.3], "universal_anisotropy_index": 0.24, "bulk_over_shear_modulus": 1.85, "young_moduli_along_x_y_z_GPa": [73.1, 110, 100], "linear_compressibilities_along_x_y_z_per_TPa": [7.81, 3.89, 4.21], "longitudinal_sound_speed_km_per_s": 4.59, "transverse_sound_speed_km_per_s": 2.57, "mean_sound_speed_km_per_s": 2.86, "debye_temperature_K": 294, "minimum_lattice_thermal_conductivity_W_per_m_K": 0.64}, "measured": ["Measured: density 5.29 g/cm³ (CaFe2O4 type, X-ray density)."], "ground_state": {"method": "r²SCAN", "program": "our DFT code", "energy_above_hull_meV_per_atom": 0, "magnetic_order_without_4f_moments": "none"}, "run_times": {"this_property": ["Our DFT code, r²SCAN relaxation in a fixed cell for the elastic constants, 7 runs (28 atoms, 32 k-points): from 26 s (4 steps) to 2.1 min (6 steps) on 16 vCPUs, summing to 7.9 min."]}}